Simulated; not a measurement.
{"formula": "CeTiV2O6", "space_group": "P1", "property": "magnetic ground state among collinear orders", "method": {"name": "r²SCAN+U (U = 1 eV on Ce, 1.4 eV on Ti and 1 eV on V)", "program": "dft", "known_error": "On oxides and halides with a U in our tests, it told rightly whether a magnet has a net moment or is an antiferromagnet in 158 of 184, missed measured ordered moments by 0.3 μB on average, and gave an order to 10 of 11 that really have none."}, "notes": ["The moments are spins alone, and a site's is that within a sphere whose radius is about 0.4 of its atom's shortest bond.", "A label such as V2 counts that element's sites, in the structure's order.", "In our tests on oxides, the gap in r²SCAN with a U missed measured ones by 0.5 eV on average, and was about as often too wide as too narrow.", "With a U, an order of the d orbitals can distort a crystal far more than it really does."], "caution": "Some of these results are doubtful; see the notes after them.", "values": {"magnetic_order": "antiferromagnetic", "kind_of_order_is_decided_in_this_method": true, "net_moment_μB_per_formula_unit": 0.0, "site_moments_μB": {"Ce": [0.94, -0.94], "V2": [2.08, -2.08], "V1": [1.47, -1.47]}, "list_of_orders_from_another_structure_or_filling": [{"order": "spins opposed in 1/3 of the V–V pairs at 3.83 Å, 2/3 at 3.92 Å and none of the Ce–V pairs at 3.07 Å (0.7 μB on Ce)", "energy_meV_per_magnetic_atom": -18.6}, {"order": "spins opposed in 2/3 of the V–V pairs at 3.83 Å, 1/3 at 3.92 Å and none of the Ce–V pairs at 3.07 Å (0.7 μB on Ce)", "energy_meV_per_magnetic_atom": -17.8}, {"order": "the ground state's order (spins opposed in 2/3 of the V–V pairs at 3.83 Å, 2/3 at 3.92 Å and all of the Ce–V pairs at 3.07 Å)", "energy_meV_per_magnetic_atom": -15.5}, {"order": "spins opposed in none of the V–V pairs at 3.83 Å, all at 3.92 Å and none of the Ce–V pairs at 3.07 Å (0.7 μB on Ce)", "energy_meV_per_magnetic_atom": -12.3}, {"order": "parallel spins (0.6 μB on Ce)", "energy_meV_per_magnetic_atom": 0}]}, "structure": {"cell": {"a": 5.271, "b": 5.29, "c": 5.642, "alpha": 117.17, "beta": 90.62, "gamma": 119.18}, "sites": [["Ce", "1a", 0, 0, 0], ["Ti", "1a", 0.5207, 0.0426, 0.5664], ["V", "1a", 0.2118, 0.4379, 0.6537], ["V", "1a", 0.722, 0.4514, 0.1758], ["O", "1a", 0.1443, 0.5958, 0.4048], ["O", "1a", 0.3777, 0.3145, 0.8635], ["O", "1a", 0.4485, 0.2618, 0.4019], ["O", "1a", 0.5526, 0.9392, 0.8678], ["O", "1a", 0.8062, 0.9498, 0.4031], ["O", "1a", 0.9327, 0.4827, 0.8635]], "relaxed_in": "r²SCAN+U (U = 1 eV on Ce, 1.4 eV on Ti and 1 eV on V)", "starting_structure": "a calculated one from the Alexandria database"}, "ground_state": {"method": "r²SCAN+U", "program": "dft", "energy_above_hull_meV_per_atom": 75}, "notes_on_the_results": {"notes": ["By their coarse meshes of k-points, the list's energies can be several meV off.", "The runs in the list of orders had another structure, spin state or filling of the orbitals than the ground state, so their energies don't measure the coupling of its spins.", "The crystal's relaxation began in space group R3 with 10 atoms in the primitive cell, and didn't keep that symmetry.", "V spins are parallel out to 3.76 Å, and opposed in all of the V1–V2 pairs at 3.83 Å and in all at 3.88 Å. Ce spins are opposed in all of the Ce–Ce pairs at 5.27 Å and in all at 5.29 Å. The spins form alternating (−1 1 1) layers, 2.8 Å apart. The pairs of V spins that O bridges at over 140° are V–O–V at 3.92 Å (150°), all parallel; and V–O–V at 3.94 Å (152°) and 4.00 Å (150°), all opposed.", "This is the lowest state found from 17 collinear starts. The list's distances and energies, per Ce or V atom, are from rougher runs with fewer k-points, on the structure to which parallel spins first relaxed. With the two compared states relaxed and with the full k-points, this state lies 4.2 meV per Ce or V atom below parallel spins. The order that is lowest in the list ends 5.9 meV per Ce or V atom above this one. The list leaves out further states, from −15.5 up.", "Parallel spins gain 96 meV per Ce or V atom by a distortion that changes the crystal's symmetry, to which an opposed order led, and the comparison allows for that. Much of that gain may come from another filling of the f orbitals, and not from the atoms' moves.", "The electrons with a U may settle in several states, and this is the lowest that a search found in this cell. The orbitals with a U have less symmetry than the starting structure, and the atoms were free to follow. The moment on Ce is the spin alone, without the orbital moment, which opposes the spin and is usually larger."]}}